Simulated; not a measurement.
{"formula": "Sc4AlSnN2", "space_group": "P-6m2", "property": "electric field gradients and quadrupole couplings", "method": {"name": "r²SCAN", "program": "dft", "known_error": "In our tests on 74 crystals, 83 quadrupole couplings of various elements lay typically 10% from the measured ones, and within 25% four times in five, though small ones can be far off."}, "notes": ["The gradients are for atoms at rest. Vzz is the tensor's principal value of largest size. A coupling is the size of eQVzz/h, for the isotope's tabulated quadrupole moment Q (Stone, IAEA, INDC(NDS)-0833, 2021). A site's number counts its element's sites in the structure's order.", "Spin–orbit coupling is left out, which can move the gradients at and beside Sn. In our tests it moved some heavy elements' by next to nothing, and Bi's in Bi₂Se₃ by over half."], "caution": "Some of these results are doubtful; see the notes after them.", "structure": {"cell": {"a": 3.252, "c": 14.447}, "sites": [["Sc", "2g", 0, 0, 0.331], ["Sc", "2h", "1/3", "2/3", 0.1643], ["Al", "1a", 0, 0, 0], ["Sn", "1d", "1/3", "2/3", 0.5], ["N", "2i", "2/3", "1/3", 0.2501]], "relaxed_in": "r²SCAN", "starting_structure": "a calculated one from the Open Quantum Materials Database"}, "values": {"sites": {"Sc1": {"Vzz_1e21_V_per_m2": 1.23, "asymmetry": 0.0, "isotope": "45Sc", "quadrupole_coupling_size_MHz": 6.55, "highest_NQR_line_MHz": 1.4}, "Sc2": {"Vzz_1e21_V_per_m2": 0.73, "asymmetry": 0.0, "isotope": "45Sc", "quadrupole_coupling_size_MHz": 3.89, "highest_NQR_line_MHz": 0.833}, "Al": {"Vzz_1e21_V_per_m2": -5.54, "asymmetry": 0.0, "Vzz_axis": "along c", "isotope": "27Al", "quadrupole_coupling_size_MHz": 19.6, "highest_NQR_line_MHz": 5.89}, "Sn": {"Vzz_1e21_V_per_m2": -32.9, "asymmetry": 0.0}, "N": {"Vzz_1e21_V_per_m2": 0.32, "asymmetry": 0.0, "isotope": "14N", "quadrupole_coupling_size_MHz": 0.16, "highest_NQR_line_MHz": 0.12}}}, "ground_state": {"method": "r²SCAN", "program": "dft", "energy_above_hull_meV_per_atom": 103, "magnetic_order": "none"}, "notes_on_the_results": {"notes": ["By Löwdin's projections, Al's p orbital along the axis of Vzz holds 1.14 electrons, and the two across it 0.66 each on average. These counts move charge from anions to cations, so they compare only between sites with like neighbours, and to about 0.03 electron. In our tests such counts followed large changes of a gradient, but not always those of about 10%.", "At Sc1, Sc2, Sn and N, a coarser mesh of k-points may change the gradient by up to a quarter, or by 0.04 × 10²¹ V/m² where it is small."]}, "run_times": {"this_property": ["r²SCAN single point with electric field gradients (8 atoms, 3,750 k-points): 19 s on 16 vCPUs (AMD EPYC).", "r²SCAN single point with electric field gradients (8 atoms, 2,000 k-points): 29 s on 4 vCPUs (AMD EPYC).", "r²SCAN single point (8 atoms, 900 k-points): 19 s on 4 vCPUs (AMD EPYC).", "Together these used 8.3 vCPU-minutes."]}}